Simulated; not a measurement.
{"formula": "NaSr4F10", "space_group": "C2/m", "property": "band gap", "method": {"name": "HSE06, without phonons or spin–orbit coupling", "program": "dft", "known_error": "We have no test on such magnets, and in our tests on 44 magnetic insulators of 3d metals HSE06 missed the measured gap by 0.7 eV on average."}, "notes": ["Coordinates of k are in the reciprocal axes of the conventional cell.", "The remaining notes are on the crystal's structure and ground state.", "r²SCAN can choose the wrong magnetic order, or give one to a crystal that really has none."], "caution": "The crystal's structure or ground state is in some doubt; see the notes after the results.", "structure": {"cell": {"a": 7.009, "b": 4.123, "c": 16.221, "beta": 95.37}, "sites": [["Na", "2a", 0, 0, 0], ["Sr", "4i", 0.1888, 0, 0.6038], ["Sr", "4i", 0.4336, 0, 0.189], ["F", "4i", 0.0876, 0, 0.1377], ["F", "4i", 0.1569, 0, 0.4483], ["F", "4i", 0.2206, 0, 0.7587], ["F", "4i", 0.3802, 0, 0.0281], ["F", "4i", 0.4654, 0, 0.3439]], "relaxed_in": "r²SCAN", "starting_structure": "a calculated one from the Alexandria database"}, "values": {"band_gap_eV": 3.44, "gap_type": "direct", "valence_top_at": "zone-boundary point k = (1, 0, −0.5)", "conduction_bottom_at": "zone-boundary point k = (1, 0, −0.5)", "least_direct_gap_eV": 3.44, "sizes_of_the_largest_moments_within_atomic_spheres_μB": {"F": 0.48}}, "ground_state": {"method": "r²SCAN", "program": "dft", "energy_above_hull_meV_per_atom": 14, "band_gap_eV": 1.75, "magnetic_order": "ferromagnetic", "kind_of_order_is_decided_in_this_method": false}, "notes_on_the_results": {"notes": ["Both edges belong to the minority spin.", "The remaining notes are on the crystal's structure and ground state.", "The crystal's relaxation began in space group R-3m with 15 atoms in the primitive cell, and didn't keep that symmetry.", "The magnetic order is undecided, since an order that lay near or below parallel spins in rougher runs has no final run on this structure."]}, "run_times": {"this_property": ["HSE06 single point with band energies (15 atoms, 30 k-points, bands at 7 k-points, spin-polarised): 36 s on 16 vCPUs (Intel Xeon)."]}}